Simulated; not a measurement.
{"formula": "Mn4GaAl3", "space_group": "Pmmm", "property": "surface energy and work function", "of": {"face": "(1 1 2)", "termination": "Mn4GaAl3, with Mn4GaAl3 at 2.20 Å beneath it as cut"}, "method": {"name": "r²SCAN on a slab", "program": "dft", "known_error": "In our r²SCAN tests on four faces of Fe and Ni, work functions were 0.25 to 1.0 eV too low, and Fe's mean surface energy matched measurement; other magnets' are untested."}, "notes": ["The slab was started in the crystal's magnetic order, and no other was tried at the face.", "The surface stress is rough: in our test on one face of a metal, it went from 0.8 to 1.9 N/m with the mesh and the thickness.", "The moments are sizes, for each element's outermost atoms, however deep those lie. Each is within a sphere whose radius is about 0.4 of its atom's shortest bond, so a change in that bond at the face changes the value by that alone.", "The cut breaks 23.7 Mn–Al (2.66 to 2.68 Å), 7.9 Mn–Ga (2.66 to 2.67 Å), 7.9 Mn–Mn (2.77 to 2.78 Å), 3.9 Al–Al (2.77 Å) and 3.9 Ga–Al (2.79 Å) bonds per nm², for the two new faces together.", "The slab is bare and stoichiometric. A learned potential (PET-OMat) chose its cut and starting positions, from which r²SCAN relaxed it. A reconstruction may have been missed, and no other thickness was tried.", "The remaining notes are on the crystal's structure and ground state.", "r²SCAN can give a metal moments that are too large, or that the real one lacks, and can choose the wrong order.", "r²SCAN's large moments on Mn made several metals' volumes over 5% too large in our tests."], "caution": "The crystal's structure or ground state is in some doubt; see the notes after the results.", "structure": {"cell": {"a": 3.614, "b": 3.927, "c": 7.858}, "sites": [["Mn", "1a", 0, 0, 0], ["Mn", "1c", 0, 0, 0.5], ["Mn", "2r", 0, 0.5, 0.2491], ["Ga", "1f", 0.5, 0.5, 0], ["Al", "1h", 0.5, 0.5, 0.5], ["Al", "2s", 0.5, 0, 0.252]], "relaxed_in": "r²SCAN", "starting_structure": "a calculated one from the Alexandria database", "slab": {"atoms": 80, "thickness_A": 11.0, "surface_cell": {"a": 10.67, "b": 10.68, "gamma": 117.3}}}, "values": {"surface_energy_J_per_m2": 1.5, "work_function_eV": 4.63, "tensile_surface_stress_averaged_over_directions_N_per_m": 0.6, "outer_atoms_move_out_from_slab_middle_A": {"Al": 0.12, "Mn": 0.03, "Ga": 0.13}, "moment_within_spheres_of_topmost_atoms_μB": {"Mn": 3.77}, "their_moment_within_spheres_in_the_crystal_μB": {"Mn": 3.24}}, "ground_state": {"method": "r²SCAN", "program": "dft", "energy_above_hull_meV_per_atom": 0, "magnetic_order": "antiferromagnetic"}, "notes_on_the_results": {"notes": ["The remaining notes are on the crystal's structure and ground state.", "Against the structure on which the magnetic orders were first compared, the lowest one's relaxation strains the crystal by up to 2.9%."]}, "run_times": {"this_property": ["The learned potential PET-OMat, first guess at the structure, which DFT may not use (16 atoms): 9 s on 4 vCPUs (AMD EPYC).", "The learned potential PET-OMat, screening and relaxations of candidate slabs, 3 runs (at most 96 atoms): from 25 s (1 face) to 1.9 min (12 faces) on 16 vCPUs (AMD EPYC), summing to 2.9 min.", "r²SCAN relaxation in a fixed cell, 3 runs (spin-polarised, cell with vacuum): from 57 s (48 atoms, 25 k-points, 5 steps) to 3.1 min (80 atoms, 16 k-points, 4 steps) on 16 vCPUs (Intel Xeon), summing to 5.6 min.", "r²SCAN single point, 6 runs (spin-polarised): from 33 s (16 atoms, 952 k-points) to 4.1 min (80 atoms, 36 k-points, cell with vacuum) on 16 vCPUs, summing to 11 min.", "Together these used 5.3 vCPU-hours.", "These runs were for 3 cuts of its faces together."]}}